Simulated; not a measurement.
{"material": "amorphous Ba₀.₉Al₀.₁O₁.₀₅ on 4H-SiC", "family": "amorphous insulators on GaN and silicon carbide", "design": {"channel": "4H-SiC", "host": "Ba", "guest": "Al", "share": 0.1, "nitrogen": 0}, "what": "one cell of amorphous Ba₀.₉Al₀.₁O₁.₀₅", "formula": "Al4Ba40O46", "method": "Quenched from the melt with the learned potential PET-MAD, which also gave the vibrations, and relaxed with its cell in r²SCAN (our DFT code). The gap with vibrations is from one snapshot, so its difference from the gap at rest is noisy. A gap is at Γ. It passes over one filled level for every 20 anions, and up to as many empty ones that are spread over fewer than ten atoms. Our DFT code is version 0.2.0, and VASP is version 6.6.1, in our patched build r10. PET-MAD gives forces in two ways, as the gradient of its energy and by a quicker direct prediction, which needn't agree with it. This cell was quenched with the gradient, and the glasses in the method's own check against measurements with the direct forces. The optical permittivity is from r²SCAN in VASP.", "check_against_measurements": {"summary": "Barriers for holes were compared with 18 photoemission values from three groups, mostly of simple oxides on GaN. A change of insulator within one group's values was 0.63 eV off, against 1.03 eV for predicting no change, but among the metal oxides alone it was hardly better than predicting no change. Barriers for electrons failed the same check (1.6 eV off, no better than no change), and oxynitrides, the interface's own dipole and the other properties are unchecked.", "properties": {"barrier for holes": {"bar": "missed, with an error in a change of 0.63 eV, where 0.5 was allowed and predicting no change gives 1.03", "least_change_taken_as_resolved": "0.65 eV"}}, "failed": {"barrier for electrons": "an error in a change of 1.63 eV, against a bar of 0.50 and 1.60 for predicting no change"}}, "known_limit": "Against 12 measured cases on GaN and SiC, ten of this method's conduction edges were within about 0.8 eV, as often high as low. MgO's was about 3 eV too low, and that of an oxide of Al and Ti 1.5 eV too high. So a change in the barrier for electrons between insulators was no better than predicting none.", "caveats": ["By our own rule, a cell is partly crystallised if its cations' strongest Bragg peak is over half a perfect crystal's. Glassy ones have 0.15 to 0.4 of it, and some lie between.", "The hybrid's gaps of these glasses can miss those of real films by about 2 eV either way. Silica's is 9.9 eV against a measured 8.9 (Afanas'ev and Stesmans, 2000), and MgO's barriers on GaN are 2.3 eV for holes and 0.1 for electrons, against a measured 1.2 and 2.8 (Supardan and colleagues, 2019)."], "quench_ps": 13.8, "partly_crystallised": false, "density_g_cm3": 5.119, "optical_permittivity_zz": 3.579, "gap_ev": {"r2scan": 2.422, "hse06": 3.32, "dielectric_dependent_pbe0": 4.277, "dielectric_dependent_pbe0_with_vibrations": 4.088}, "cations": {"Al": {"anions_around": 4.0, "median_bond_angstrom": 1.779}, "Ba": {"anions_around": 4.925, "median_bond_angstrom": 2.668}}, "largest_force_left_ev_angstrom": 0.031, "structure_from_learned_potential": {"lattice_angstrom": [[12.629, 0.0, 0.0], [0.0, 12.629, 0.0], [0.0, 0.0, 12.629]], "sites_fractional": [["Ba", 0.0599, 0.7628, 0.4773], ["Al", 0.8098, 0.1926, 0.4773], ["Ba", 0.6772, 0.4067, 0.5709], ["O", 0.7741, 0.6896, 0.1943], ["Ba", 0.0624, 0.1415, 0.5114], ["Ba", 0.9645, 0.1768, 0.1857], ["O", 0.3987, 0.2045, 0.8976], ["O", 0.8977, 0.1796, 0.3697], ["Ba", 0.2135, 0.0533, 0.3125], ["Ba", 0.2829, 0.3312, 0.2135], ["Ba", 0.2804, 0.9347, 0.5845], ["Ba", 0.7082, 0.3625, 0.2701], ["O", 0.8887, 0.5413, 0.954], ["O", 0.2418, 0.6583, 0.4776], ["Ba", 0.1376, 0.4651, 0.9428], ["Ba", 0.6956, 0.9363, 0.5813], ["O", 0.1385, 0.6746, 0.0042], ["Ba", 0.8051, 0.3306, 0.0144], ["O", 0.791, 0.435, 0.7694], ["O", 0.0968, 0.7877, 0.6974], ["O", 0.7763, 0.4858, 0.4111], ["Ba", 0.737, 0.9098, 0.8959], ["Ba", 0.2502, 0.8438, 0.8577], ["Ba", 0.442, 0.5712, 0.4748], ["O", 0.8352, 0.0775, 0.5561], ["Ba", 0.7233, 0.6793, 0.3986], ["Ba", 0.385, 0.621, 0.9335], ["O", 0.576, 0.9229, 0.1008], ["O", 0.506, 0.4914, 0.8619], ["Ba", 0.0696, 0.9199, 0.0616], ["O", 0.0885, 0.5935, 0.314], ["Ba", 0.4934, 0.8499, 0.2893], ["Ba", 0.9651, 0.3966, 0.3855], ["O", 0.0319, 0.1477, 0.7119], ["Ba", 0.6199, 0.105, 0.2288], ["O", 0.4638, 0.2336, 0.1808], ["O", 0.2823, 0.1241, 0.504], ["Ba", 0.8285, 0.6386, 0.6405], ["O", 0.4898, 0.9498, 0.5968], ["O", 0.6859, 0.9181, 0.3379], ["O", 0.1429, 0.2438, 0.331], ["O", 0.2883, 0.4803, 0.3473], ["Ba", 0.9799, 0.7148, 0.873], ["Ba", 0.4146, 0.3596, 0.7518], ["O", 0.4094, 0.7645, 0.1024], ["O", 0.6966, 0.036, 0.7604], ["O", 0.9743, 0.3464, 0.8729], ["Ba", 0.5936, 0.6213, 0.1436], ["Ba", 0.2775, 0.3239, 0.495], ["Ba", 0.6847, 0.5732, 0.8892], ["O", 0.4345, 0.9143, 0.9224], ["Ba", 0.0449, 0.3611, 0.6731], ["Ba", 0.8875, 0.9617, 0.3889], ["O", 0.4632, 0.3686, 0.5527], ["O", 0.2662, 0.0105, 0.7639], ["O", 0.8641, 0.2949, 0.5586], ["O", 0.9451, 0.9173, 0.9046], ["O", 0.2224, 0.4058, 0.7683], ["O", 0.5741, 0.7385, 0.9535], ["Al", 0.4988, 0.8376, 0.0193], ["Ba", 0.1843, 0.1618, 0.8563], ["O", 0.9015, 0.3871, 0.1862], ["O", 0.7662, 0.1785, 0.1294], ["Ba", 0.8349, 0.1934, 0.7381], ["Ba", 0.1933, 0.6062, 0.6725], ["Al", 0.9084, 0.4653, 0.838], ["Ba", 0.4806, 0.1185, 0.4678], ["O", 0.6257, 0.624, 0.5921], ["Ba", 0.9339, 0.5802, 0.155], ["O", 0.6545, 0.4436, 0.0826], ["O", 0.7671, 0.7546, 0.7809], ["O", 0.4049, 0.0225, 0.3067], ["Ba", 0.9743, 0.9453, 0.7041], ["O", 0.3485, 0.7057, 0.7543], ["O", 0.535, 0.6506, 0.3286], ["Ba", 0.2538, 0.6387, 0.177], ["O", 0.3024, 0.474, 0.0667], ["O", 0.9959, 0.5414, 0.7578], ["Ba", 0.4831, 0.3521, 0.0217], ["O", 0.9552, 0.9668, 0.2017], ["Al", 0.1829, 0.5501, 0.4085], ["O", 0.6783, 0.2153, 0.4363], ["Ba", 0.3848, 0.072, 0.0712], ["O", 0.1236, 0.4689, 0.5083], ["O", 0.1849, 0.0801, 0.0665], ["Ba", 0.7711, 0.8794, 0.1617], ["O", 0.864, 0.7988, 0.5228], ["Ba", 0.4763, 0.0532, 0.7856], ["Ba", 0.5367, 0.7512, 0.7177], ["O", 0.095, 0.9532, 0.4634]]}, "structure_after_r2scan": {"lattice_angstrom": [[12.167, -0.561, -0.292], [-0.561, 13.003, -0.326], [-0.292, -0.326, 13.035]], "sites_fractional": [["Ba", 0.0501, 0.7522, 0.4643], ["Al", 0.8176, 0.1709, 0.4908], ["Ba", 0.679, 0.3806, 0.563], ["O", 0.781, 0.6794, 0.1992], ["Ba", 0.0842, 0.1346, 0.5294], ["Ba", 0.9531, 0.18, 0.1988], ["O", 0.4147, 0.2234, 0.8583], ["O", 0.8687, 0.1525, 0.3685], ["Ba", 0.225, 0.055, 0.3264], ["Ba", 0.223, 0.3478, 0.1878], ["Ba", 0.2775, 0.8808, 0.6101], ["Ba", 0.6219, 0.3654, 0.2543], ["O", 0.8827, 0.5265, 0.936], ["O", 0.2368, 0.6576, 0.4795], ["Ba", 0.0907, 0.4546, 0.9548], ["Ba", 0.6893, 0.9112, 0.5617], ["O", 0.0978, 0.6851, 0.0527], ["Ba", 0.8016, 0.3411, 0.021], ["O", 0.7482, 0.4722, 0.7449], ["O", 0.077, 0.7682, 0.6704], ["O", 0.7589, 0.4739, 0.415], ["Ba", 0.775, 0.905, 0.9012], ["Ba", 0.2727, 0.8635, 0.9002], ["Ba", 0.4476, 0.599, 0.4769], ["O", 0.856, 0.0609, 0.5557], ["Ba", 0.7255, 0.6688, 0.386], ["Ba", 0.3431, 0.6077, 0.9091], ["O", 0.5697, 0.94, 0.1298], ["O", 0.4937, 0.5126, 0.8743], ["Ba", 0.0737, 0.9067, 0.0741], ["O", 0.0534, 0.5788, 0.3366], ["Ba", 0.4884, 0.852, 0.2882], ["Ba", 0.9402, 0.392, 0.3919], ["O", 0.0571, 0.1493, 0.7185], ["Ba", 0.6621, 0.0952, 0.2817], ["O", 0.4251, 0.2783, 0.1794], ["O", 0.2887, 0.1525, 0.5], ["Ba", 0.8091, 0.6469, 0.637], ["O", 0.4832, 0.9371, 0.6147], ["O", 0.6886, 0.9059, 0.3452], ["O", 0.1344, 0.2198, 0.3145], ["O", 0.2674, 0.4957, 0.3253], ["Ba", 0.992, 0.7037, 0.8659], ["Ba", 0.4127, 0.3812, 0.7362], ["O", 0.4124, 0.7629, 0.0774], ["O", 0.7136, 0.0029, 0.7613], ["O", 0.9172, 0.3395, 0.833], ["Ba", 0.5762, 0.6205, 0.1311], ["Ba", 0.3001, 0.3341, 0.442], ["Ba", 0.6876, 0.5904, 0.9002], ["O", 0.4772, 0.9148, 0.9214], ["Ba", 0.0612, 0.3595, 0.6794], ["Ba", 0.9031, 0.9546, 0.3856], ["O", 0.4708, 0.4105, 0.5465], ["O", 0.2825, 0.9911, 0.7705], ["O", 0.8869, 0.2817, 0.557], ["O", 0.9904, 0.9042, 0.8962], ["O", 0.2328, 0.4505, 0.7908], ["O", 0.6292, 0.7726, 0.9965], ["Al", 0.5194, 0.8482, 0.0285], ["Ba", 0.2103, 0.1359, 0.8608], ["O", 0.0014, 0.3738, 0.1109], ["O", 0.7441, 0.2401, 0.1755], ["Ba", 0.8523, 0.1639, 0.7355], ["Ba", 0.1811, 0.6062, 0.6649], ["Al", 0.8761, 0.4631, 0.8087], ["Ba", 0.4763, 0.0987, 0.5047], ["O", 0.6144, 0.7016, 0.5774], ["Ba", 0.9442, 0.5814, 0.1536], ["O", 0.6452, 0.445, 0.0832], ["O", 0.792, 0.7429, 0.8002], ["O", 0.4331, 0.0371, 0.3176], ["Ba", 0.9807, 0.9237, 0.6957], ["O", 0.3368, 0.7333, 0.7525], ["O", 0.5232, 0.6578, 0.3088], ["Ba", 0.2642, 0.6406, 0.1789], ["O", 0.2878, 0.4908, 0.0605], ["O", 0.983, 0.5306, 0.7436], ["Ba", 0.4518, 0.3647, 0.0056], ["O", 0.9369, 0.979, 0.1852], ["Al", 0.1722, 0.5459, 0.4078], ["O", 0.6739, 0.1829, 0.4797], ["Ba", 0.4221, 0.087, 0.1119], ["O", 0.1328, 0.4513, 0.4997], ["O", 0.2363, 0.0289, 0.0389], ["Ba", 0.7593, 0.8588, 0.1611], ["O", 0.8618, 0.7998, 0.5156], ["Ba", 0.4986, 0.0548, 0.7924], ["Ba", 0.5367, 0.7819, 0.7398], ["O", 0.1105, 0.9462, 0.461]]}, "run_times": ["r²SCAN and HSE06 on the channel's crystal in our DFT code (8 atoms): 8 s on 16 vCPUs (Intel Xeon).", "melt and quench of the insulator on the channel with PET-MAD, 10 runs (264 atoms): 1,151 to 4,107 s each on 16 vCPUs (AMD EPYC).", "r²SCAN relaxation of the stack in our DFT code, 10 runs (360 atoms): 385 to 1,014 s each on 16 vCPUs (AMD EPYC, Intel Xeon).", "melt, quench and vibrations of the glass with PET-MAD, on its energy's gradient, 6 runs (90 atoms): 2,786 to 3,396 s each on 4 vCPUs (AMD EPYC).", "r²SCAN relaxation of the glass in our DFT code, 6 runs (90 atoms): 159 to 559 s each on 16 vCPUs (AMD EPYC).", "levels of the glass in our DFT code, once with HSE06 and twice with dielectric-dependent PBE0, 6 runs (90 atoms): 265 to 442 s each on 16 vCPUs (AMD EPYC)."]}